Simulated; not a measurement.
{"formula": "Nb4AlC2", "space_group": "Cmcm", "property": "plasma frequency and Fermi velocity", "method": {"name": "r²SCAN", "program": "The DFT code and BoltzTraP2 26.3.1", "known_error": "In our tests on 28 metals, its plasma frequencies missed the measured ones by 13% in the median and were mostly too high, most of all in the magnets Fe and FeSn, at 1.7 and 2.6 times the measured."}, "notes": ["BoltzTraP2 interpolated the bands from 510 irreducible k-points. The sums over the Fermi surface are at 300 K, without spin–orbit coupling. The plasma frequency is Drude's, unscreened. All electrons are taken to have one mean free path λ, which isn't calculated. Correlations that make electrons heavier are left out."], "structure": {"cell": {"a": 3.286, "b": 10.588, "c": 11.298}, "sites": [["Nb", "4a", 0, 0, 0], ["Nb", "4c", 0, 0.4147, 0.25], ["Nb", "8f", 0, 0.2628, 0.6071], ["Al", "4c", 0, 0.1069, 0.25], ["C", "8f", 0, 0.3638, 0.0608]], "relaxed_in": "r²SCAN", "starting_structure": "a calculated one from the Alexandria database"}, "values": {"plasma_frequency_eV": 3.36, "rms_fermi_velocity_1e5_m_per_s": 3.76, "resistivity_times_mean_free_path_1e-16_ohm_m2": 17.9, "lowest_plasma_frequency_eV": 2.54, "highest_plasma_frequency_eV": 4.19, "resistivity_times_mean_free_path_along_best_axis_1e-16_ohm_m2": 11.4, "resistivity_times_mean_free_path_along_worst_axis_1e-16_ohm_m2": 30.7}, "ground_state": {"method": "r²SCAN", "program": "dft", "energy_above_hull_meV_per_atom": 46, "magnetic_order": "none"}, "notes_on_the_results": {"notes": ["The plasma frequency is 4.19 eV along a, 3.13 along c and 2.54 along b, with a root mean square of 3.36. On their own k-mesh, these sums have 0.43 states per eV and atom at the Fermi level.", "The resistivity times λ is 11.4 × 10⁻¹⁶ Ω m² along a, 21.1 along c and 30.7 along b, with a harmonic mean of 17.9."]}, "run_times": {"this_property": ["r²SCAN single point with band energies, 5 runs (14 atoms, 240 k-points): from 11 s (bands at 90 k-points) to 20 s (bands at 320 k-points) on 16 vCPUs (AMD EPYC), summing to 82 s.", "BoltzTraP2, band interpolation and Boltzmann transport, 3 runs (14 atoms, 7 bands): from 4 s (90 irreducible k-points) to 5 s (510 irreducible k-points) on 4 vCPUs (AMD EPYC), summing to 14 s.", "Together these used 23 vCPU-minutes."]}}